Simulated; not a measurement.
{"formula": "MgV4O10", "space_group": "P-1", "property": "orbital make-up of the electronic states", "method": {"name": "r²SCAN+U (U = 1 eV on V), with Löwdin's projections of the states", "program": "our DFT code", "known_error": "In our tests on eleven compounds of Cr to Ni, VASP's U, which acts on other orbitals than our DFT code's, gave the d states 1 to 9 points more of the valence edge, in one made the lowest empty state another band's, and moved the d states' centre up by up to 0.4 eV and the anion's p down by up to 0.6 in the five where those were compared, while another choice of orbitals often changes a share by 10 to 60% of itself."}, "notes": ["Our DFT code projects the states on free atoms' orbitals, made orthogonal by Löwdin's method, and our own script averages over energy, so counts and shares are approximate.", "A shell's centre is the mean energy of the middle 80% of its filled states, over all its element's atoms, and its marks are the means around their 10% and 90% points. Its count includes its share of the bonds, so a formally empty shell has one too.", "What a shell has below the lowest energy that is counted, as in the 2s bands of N, O and F, is left out, so its count can be short.", "Energies are from the valence-band top, and states are counted down to −12 eV. A shell may have gaps between its marks, so its centre is a mean and needn't be a level. Weight in a distant band can pull a mark far out, and the centre too.", "The U lowers the filled states of the shell that it acts on and raises the empty ones, so these figures depend on its size.", "The shares of the highest filled and the lowest empty state are means over any states that are degenerate with them. Those within 0.3 eV can differ, since a flatter band nearby can outweigh that state.", "The rest of the states lies in shells that aren't named, such as most elements' outer s, or in no orbital, as between the atoms. Most metals' empty p shells aren't projected on, so their neighbours' counts and shares take in part of that weight.", "The remaining notes are on the crystal's structure and ground state.", "r²SCAN+U can choose the wrong magnetic order, or give one to a crystal that really has none.", "A U can give moments to a compound with one d electron that really has none, as it does the metal SrVO₃, and VO₂, whose ions really pair."], "caution": "The crystal's structure or ground state is in some doubt; see the notes after the results.", "values": {"filled_shells": {"V 3d": {"electrons_per_atom": 2.9, "centre_eV": -4.18, "lower_mark_eV": -5.8, "upper_mark_eV": -0.7}, "O 2p": {"electrons_per_atom": 4.8, "centre_eV": -3.82, "lower_mark_eV": -5.6, "upper_mark_eV": -2.1}}, "shares_within_0.3_eV_of_the_valence_band_top_percent": {"V 3d": 77, "O 2p": 21, "the rest": 2}, "shares_within_0.3_eV_of_the_conduction_band_bottom_percent": {"V 3d": 76, "O 2p": 21, "the rest": 3}, "shares_of_the_highest_filled_state_percent": {"V 3d": 76, "O 2p": 23, "the rest": 1}, "shares_of_the_lowest_empty_state_percent": {"V 3d": 75, "O 2p": 22, "the rest": 3}}, "structure": {"cell": {"a": 5.635, "b": 5.803, "c": 6.577, "alpha": 91.97, "beta": 103.93, "gamma": 103.05}, "sites": [["Mg", "1a", 0, 0, 0], ["V", "2i", 0.1628, 0.5525, 0.2785], ["V", "2i", 0.3941, 0.658, 0.8359], ["O", "2i", 0.0067, 0.251, 0.7813], ["O", "2i", 0.0582, 0.7199, 0.8083], ["O", "2i", 0.295, 0.574, 0.5392], ["O", "2i", 0.3834, 0.1031, 0.1328], ["O", "2i", 0.3946, 0.5749, 0.1287]], "relaxed_in": "r²SCAN+U (U = 1 eV on V)", "starting_structure": "a calculated one from the Materials Project"}, "ground_state": {"method": "r²SCAN+U", "program": "our DFT code", "energy_above_hull_meV_per_atom": 30, "magnetic_order": "antiferromagnetic"}, "notes_on_the_results": {"notes": ["The remaining notes are on the crystal's structure and ground state.", "The crystal's relaxation moved far from the starting structure.", "The crystal's relaxation began in space group P1 with 15 atoms in the primitive cell, and ended within 0.03 Å of the higher symmetry of space group P-1.", "Another structure of this formula, one from the Materials Project in space group P-1 too but with its atoms arranged differently, lies 10 meV per atom below the crystal.", "The electrons with a U may settle in several states, and this is the lowest that a search found in this cell."]}, "run_times": {"this_property": ["Our DFT code, r²SCAN+U single point with density of states (30 atoms, 60 k-points, 540-point k-mesh for the density of states, spin-polarised): 3.2 min on 16 vCPUs (AMD EPYC)."]}}